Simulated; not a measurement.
{"formula": "Na4LiPa3Se8", "space_group": "R-3m", "property": "plasma frequency and Fermi velocity", "method": {"name": "r²SCAN+rVV10", "program": "The DFT code and BoltzTraP2 26.3.1", "known_error": "In our tests on 28 metals, its plasma frequencies missed the measured ones by 13% in the median and were mostly too high, most of all in the magnets Fe and FeSn, at 1.7 and 2.6 times the measured."}, "notes": ["BoltzTraP2 interpolated the bands from 146 irreducible k-points. The sums over the Fermi surface are at 300 K, without spin–orbit coupling. The plasma frequency is Drude's, unscreened. All electrons are taken to have one mean free path λ, which isn't calculated. Correlations that make electrons heavier are left out.", "In reality an actinide's 5f bands are much changed by spin–orbit coupling and by correlation, which are left out, so these figures are only a rough guide wherever those bands reach the Fermi level.", "These are the figures of the magnetic order that is given, and can change much with that order.", "The remaining notes are on the crystal's structure and ground state.", "Few compounds of Pa have been made, so a missing competing phase is likelier than usual.", "A partly filled 5f shell has several states in r²SCAN, and a calculation can end in one that is up to 0.1 eV per atom above the lowest, with another gap and another ranking of the magnetic orders.", "r²SCAN puts the filled 5f levels of protactinium too high and the empty ones too low, which can close a gap, and then makes its magnetic order unreliable.", "r²SCAN+rVV10 can give a metal moments that are too large, or that the real one lacks, and can choose the wrong order."], "caution": "The crystal's structure or ground state is in some doubt; see the notes after the results.", "values": {"plasma_frequency_eV": 0.9, "rms_fermi_velocity_1e5_m_per_s": 1.39, "resistivity_times_mean_free_path_1e-16_ohm_m2": 90.3, "lowest_plasma_frequency_eV": 0.58, "highest_plasma_frequency_eV": 1.02, "resistivity_times_mean_free_path_along_best_axis_1e-16_ohm_m2": 70.3, "resistivity_times_mean_free_path_along_worst_axis_1e-16_ohm_m2": 210, "spin_polarisation_of_current_percent": 100}, "structure": {"cell": {"a": 8.243, "c": 20.703}, "sites": [["Na", "3a", 0, 0, 0], ["Na", "9e", 0.5, 0, 0], ["Li", "3b", 0, 0, 0.5], ["Pa", "9d", 0.5, 0, 0.5], ["Se", "6c", 0, 0, 0.2469], ["Se", "18h", 0.166, 0.834, 0.0889]], "relaxed_in": "r²SCAN+rVV10", "starting_structure": "a calculated one from the Alexandria database"}, "ground_state": {"method": "r²SCAN+rVV10", "program": "dft", "energy_above_hull_meV_per_atom": 34, "magnetic_order": "ferromagnetic", "kind_of_order_is_decided_in_this_method": false}, "notes_on_the_results": {"notes": ["The plasma frequency is 1.02 eV in the ab plane and 0.58 along c, with a root mean square of 0.90.", "The resistivity times λ is 70.3 × 10⁻¹⁶ Ω m² in the ab plane and 210 along c, with a harmonic mean of 90.3.", "The mean plasma frequency is 0.90 eV for the majority spin and 0.00 eV for the minority spin, which add in squares. In these sums the two spins have 0.41 and 0.00 states per eV and atom. With one relaxation time, the current's spin polarisation is 100%, in favour of the majority spin.", "The remaining notes are on the crystal's structure and ground state.", "The ground state's moments on protactinium are the spins alone, without the orbital moments that spin–orbit coupling brings. The real moments on protactinium, and their order, may be quite different, or they may vanish.", "The magnetic order is undecided, since the lowest states are too close to rank with confidence.", "Spin–orbit coupling takes the ground state's density of states at the Fermi level from 0.42 to 0.50 per eV per atom."]}, "run_times": {"this_property": ["r²SCAN+rVV10 single point with band energies, 5 runs (16 atoms, 8×8×8 k-mesh, spin-polarised): from 58 s (bands at 65 k-points) to 2.2 min (bands at 320 k-points) on 16 vCPUs (Intel Xeon), summing to 6.8 min.", "BoltzTraP2, band interpolation and Boltzmann transport, 3 runs (16 atoms, 6 bands): from 2 s (32 irreducible k-points) to 3 s (146 irreducible k-points) on 4 vCPUs (AMD EPYC), summing to 7 s.", "Together these used 1.8 vCPU-hours."]}}